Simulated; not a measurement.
{"fragment": "Si3H8", "formula": "Si3H8", "covered_by": "CH3O*, 12 in the cell, or 7.8 a nm²", "face": "NbSi₂(10-12)", "about": "Part of a network of reactions for the thermal atomic layer deposition of NbSi2 on itself. The slab was cut from the crystal at rev-vdW-DF2's lattice (a = 4.810, c = 6.607 Å), and is 7.6 Å thick, with its lowest 52% of atoms held and Si outermost. In rev-vdW-DF2 it had the lowest surface energy, by only 1 to 3%, of 24 endings of 6 low-index faces that aren't polar, each in its smallest cell, at chemical potentials midway between those of the film's equilibria with its two neighbouring solids. In rev-vdW-DF2's tests of this slab with Cl, CO and an adatom, a finer k-mesh than the energies' moved an energy of adsorption by up to 0.006 eV (0.5%), a wider cell (where the site was the same) by 0.01 eV (1.0%), and more held layers by 0.03 eV (2.5%), where the percentages are of those energies' mean size.", "method": "Plane-wave PAW DFT in our DFT code. rev-vdW-DF2 made the structures and vibrations, from starts that learned potentials proposed, and r²SCAN+rVV10, optB88-vdW and RPBE are single points on those structures. optB88-vdW is close kin to rev-vdW-DF2, so their agreement shows little. RPBE has no dispersion, so it binds large fragments too weakly, to the slab and to each other. A star marks what is adsorbed. Energies are electronic, with no zero-point energy unless they say so. PET-MAD ran with D3 dispersion. The slab is Nb27Si60, with its lowest 45 atoms held, in a cell of 1.53 nm² by 27.5 Å, with a dipole correction. Its k-mesh is 2×2 shifted for structures and 3×3 shifted for energies, which are extrapolated from a Gaussian smearing of 0.2 eV. Each energy had a search for lower electronic states. rev-vdW-DF2's also tested for a magnet, and the other methods have spin only where it found one. In a bond or a structure the slab's atoms are marked (s) and the layer's (l), and z is from the slab's highest atom under the layer alone. Atoms count as bonded within 1.22 times the sum of their covalent radii plus 0.1 Å, and hollows of different stacking aren't told apart. Wavenumbers are with the slab held still, so by the reduced mass the stretch of a bond to one of its atoms is too low, by up to about half where that atom is much the lighter. The layer is held still too, so the stretch of a heavy atom's bond to one of its light atoms can be several times too low. The layer's copies are spectators, and whatever the equation names is added to them. Every structure has that same count, which stay whole on the slab but are arranged anew, and its energy is taken against the layer alone, as its own search arranged it, which needn't be the lowest way. What is added can squeeze the spectators into the rest of a small cell, which can cost more than on a wide face at this coverage. Only a metal atom that is added, bare or in a complex, may bond to spectators, and not if one of its ligands is their like. Any other bond to one counts as another species, and so as another step. Whether such a layer would form, or last at a process's temperature, isn't tested here.", "the_layer_alone_in_rev-vdW-DF2": {"copies_by_their_bonds": {"O to 1 Nb and 1 Si": 9, "O to 1 Si": 3}, "it_rebuilds_the_face": "It moves atoms of the slab by up to about 1.1 Å."}, "known_errors": ["Against 9 binding energies of H, O and small molecules on Ru, Rh and Ir, derived from measurements, the mean absolute error was 0.33 eV (29% of the mean size) in rev-vdW-DF2, 0.49 (43%) in r²SCAN+rVV10, 0.33 (29%) in optB88-vdW and 0.29 (25%) in RPBE. In rev-vdW-DF2, all of them were too strong. RPBE's error is mostly that of NH₃ and two alkanes, which it binds too weakly or not at all. In rev-vdW-DF2, 7 differences between them of over 0.2 eV (0.61 on average) were 25% off, and 100% had the right sign. So rev-vdW-DF2 missed our pass mark (0.2 eV and 25%, with differences under 50% off and 85% right in sign). Trends between faces are barely tested. No measured case had a halogen, a precursor or a large ligand, or was on Mo or a compound.", "That check is of clean faces. Among spectators only two values were checked, water's binding among O on Ru and CO's barrier to burning among O on Rh (with 0.44 of a layer, against the measured 0.5), and the mean absolute error was 0.18 eV (20% of the mean size) in rev-vdW-DF2, 0.33 (37%) in r²SCAN+rVV10, 0.18 (21%) in optB88-vdW and 0.27 (30%) in RPBE. These are too few for a pass.", "A lower arrangement may exist. A fragment that is no step's reactant has seldom had such a start.", "Of 161 random states and tops on covered faces, a search twice as long from another seed found one lower by over 0.1 eV for 29 (18%), by 1.12 eV at most, and only a higher one for 25. It found one for 1 of the 2 that had none.", "In 14 random cases with no spin in the narrower cells, VASP's r²SCAN+rVV10 gave the saddles' heights over their two ends within 0.008 eV of this program's on average (1.0% of their mean size), and 0.04 eV at worst."], "search": "The learned potential PET-MAD relaxed 112 starts, and then 64 changes to the lowest. The starts brought the free molecule down onto the layer or into a hole in it, or took its poses from the clean face, so a lower form may lie behind a barrier. Some were set aside, as it broke up (33 starts); it bonded to a spectator (4 starts); one of the slab's atoms left its site (2 starts). Another learned potential relaxed the lowest again. DFT relaxed 5 of the proposed structures.", "reaction": "Si3H8(g) → Si3H8*", "its_energy_eV": {"covered": {"rev-vdW-DF2": -0.36, "r²SCAN+rVV10": -0.36, "optB88-vdW": -0.52, "RPBE": 0.21, "range": "0.73 eV, 201% of their mean size (0.16 eV without RPBE)", "signs": "differ, but only by RPBE's"}, "clean": {"rev-vdW-DF2": -1.53, "r²SCAN+rVV10": -1.59, "optB88-vdW": -1.12, "RPBE": -0.16}}, "rise_from_the_clean_face_eV": {"rev-vdW-DF2": 1.16, "r²SCAN+rVV10": 1.24, "optB88-vdW": 0.6, "RPBE": 0.37, "range": "0.87 eV, 103% of their mean size (0.64 eV without RPBE)", "signs": "agree"}, "in_rev-vdW-DF2": {"bonded": "it lies clear of the slab", "bonded_on_the_clean_face": "Si to 2 Nb and 1 Si (×2); H to 1 Nb (×4); Si to 1 Si", "bonds_to_the_slab_Å": "none, and the nearest contact is 4.86 Å", "own_bonds_Å": {"Si1–H2": 1.49, "Si1–H3": 1.49, "Si1–H4": 1.5, "Si1–Si5": 2.35, "Si5–H6": 1.5, "Si5–H7": 1.5, "Si5–Si8": 2.35, "Si8–H9": 1.49, "Si8–H10": 1.49, "Si8–H11": 1.5}, "bader_charge_e": 0.01, "bader_charges_e": {"Si1": 1.94, "Si5": 1.29, "Si8": 1.93}, "work_function_eV": {"the_layer_alone": 2.75, "with_it": 2.81}, "wavenumbers_cm-1": "29 34 42 49 58 75 102 118 135 320 377 408 426 449 550 573 682 687 843 856 899 913 914 919 924 2126 2138 2143 2146 2153 2154 2157 2164", "to_the_nearest_spectators_Å": ["H9–H(l) 2.45", "H7–H(l) 2.57", "H3–H(l) 2.64"], "structure_Å": "Si1 0.00 0.00 5.19; H2 -0.37 1.42 5.45; H3 0.67 -0.08 3.86; H4 0.98 -0.43 6.24; Si5 -1.87 -1.42 5.24; H6 -2.59 -1.24 6.54; H7 -2.82 -1.09 4.14; Si8 -1.17 -3.65 5.06; H9 -0.13 -3.79 4.00; H10 -0.58 -4.10 6.36; H11 -2.31 -4.56 4.72; H(l) 0.71 -2.51 2.09; H(l) -5.25 -1.70 3.58; H(l) 1.48 1.37 1.80"}, "notes": ["Si3H8* is bound differently on the clean face (Si to 2 Nb and 1 Si (×2); H to 1 Nb (×4); Si to 1 Si), so the two faces' values are of unlike states."], "doubts": ["Some of these results are doubtful; see the notes after them."], "notes_on_the_results": {"doubts": ["Si3H8*, with the layer, moves an atom of the slab by about 1.07 Å, so it doesn't simply lie on the face as that was cut.", "In rev-vdW-DF2 2 of 5 starts of Si3H8* didn't stay as they were. The lowest of those became SiH2SiH2SiH2* + 2 H*, 2.13 eV above the given state, which may be short-lived.", "On PET-MAD 37 of 112 starts of Si3H8* broke up, so it may split where it reaches the slab, as most of those starts put it in a ready hole in the layer. Its state is only the lowest that stayed whole.", "In rev-vdW-DF2 2 of 5 starts of Si3H8* on the clean face didn't stay as they were. The lowest of those became SiH3SiH2* + SiH2* + H*, 0.49 eV below the given state, which may be short-lived.", "On PET-MAD 33 of 112 starts of Si3H8* on the clean face broke up, so it may split as it lands. Its state is only the lowest that stayed whole."]}, "run_times": ["a search for a fragment's layers with the learned potential PET-MAD (197 atoms): 9,747 s on 16 vCPUs (AMD EPYC).", "anneals by molecular dynamics, and relaxations with a learned potential, and not DFT (147 atoms): 68 s on one shared H100.", "relaxations with a learned potential, and not DFT, 2 runs (147 to 158 atoms): 2 to 3 s each on one shared H100.", "rev-vdW-DF2 relaxation of a slab in our DFT code, 9 runs (147 to 158 atoms): 166 to 663 s each on 16 vCPUs (AMD EPYC, Intel Xeon).", "rev-vdW-DF2 single point on a slab in our DFT code, with a search for lower electronic states, 6 runs (147 to 158 atoms): 52 to 640 s each on 16 vCPUs (AMD EPYC, Intel Xeon).", "a search for a fragment's poses with the learned potential PET-MAD (98 atoms): 1,390 s on 16 vCPUs (AMD EPYC).", "a search for a fragment's poses among spectators with the learned potential PET-MAD (158 atoms): 3,203 s on 16 vCPUs (AMD EPYC).", "r²SCAN+rVV10 single point on a slab in our DFT code, with a search for lower electronic states, 4 runs (147 to 158 atoms): 162 to 360 s each on 16 vCPUs (AMD EPYC, Intel Xeon).", "optB88-vdW single point on a slab in our DFT code, with a search for lower electronic states, 4 runs (147 to 158 atoms): 63 to 167 s each on 16 vCPUs (AMD EPYC, Intel Xeon).", "RPBE single point on a slab in our DFT code, with a search for lower electronic states, 4 runs (147 to 158 atoms): 59 to 111 s each on 16 vCPUs (AMD EPYC, Intel Xeon).", "rev-vdW-DF2 force constants of an adsorbate by finite differences in our DFT code, 2 runs (158 atoms): 705 to 1,477 s each on 16 vCPUs (Intel Xeon).", "rev-vdW-DF2 relaxation with a molecule's height held in our DFT code, with the learned potential PET-MAD choosing the steps, 2 runs (158 atoms): 140 to 195 s each on 16 vCPUs (Intel Xeon)."]}